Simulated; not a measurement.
{"formula": "Fe2NiPt", "space_group": "I-4m2", "property": "relaxed structure and formation energy", "method": {"name": "r²SCAN", "program": "dft", "known_error": "On magnetic metals in our tests, it missed measured formation enthalpies by 0.08 eV per atom and volumes by 2% on average. Its competing phases and elements may have used any of our builds. Put on one zero, their energies agreed within 0.13 meV per atom in nine of ten, but about one magnetic run in fifty ended in another state."}, "notes": ["A learned potential took the relaxation's first steps, and DFT finished it. No distortion of lower symmetry was looked for, except any that an order of spins or orbitals brings, so the crystal may be unstable against one.", "The values with spin–orbit coupling rest on a further run, with no atom moved and the spins started along c. All the others leave it out.", "The hull is built from a list of measured and predicted phases of these elements, in the same method. Most of those were relaxed by a learned potential and then loosely by DFT, which in a few left the potential's cell as it was.", "In our tests the cohesive energies of 22 transition metals missed by 0.4 eV per atom on average, and a compound carries its elements' errors in proportion.", "The states at the Fermi level are averaged over about 0.1 eV.", "A label such as Fe1 counts that element's sites, in the structure's order.", "The formation energy is relative to ferromagnetic bcc Fe, ferromagnetic fcc Ni and fcc Pt.", "r²SCAN puts the magnetic metals Cr, Fe and Co too low in energy beside many of their compounds, so one that has been made can seem unstable, most of all where that element is among its competing phases. In our tests, the formation energies of CoSb, Co₂P, Zr₂Co, HfCo₂, FeGe, FeSi and Cr₃Si lay about 0.1 to 0.2 eV per atom above measured ones, but those of Pt's alloys with Cr or Fe (CrPt₃, FePt, FePt₃ and Fe₃Pt) lay about as far below.", "r²SCAN can give a metal moments that are too large, or that the real one lacks, and can choose the wrong order."], "values": {"formation_energy_eV_per_atom": -0.198, "energy_above_hull_meV_per_atom": 48, "cohesive_energy_eV_per_atom": 5.11, "band_gap_eV": 0.0, "states_at_fermi_level_per_eV_per_atom": 0.73, "unenhanced_sommerfeld_coefficient_mJ_per_K2_per_mol_of_atoms": 1.72, "density_g_per_cm3": 11.98, "volume_Å3_per_atom": 12.67, "magnetic_order": "ferromagnetic", "kind_of_order_is_decided_in_this_method": true, "net_moment_μB_per_formula_unit": 7.32, "formation_energy_with_spin_orbit_eV_per_atom": -0.194, "band_gap_with_spin_orbit_eV": 0.0, "states_at_fermi_level_with_spin_orbit_per_eV_per_atom": 0.73, "dimensions_of_bonding": 3, "is_polar": false, "nearest_neighbours_Å": {"Fe–Ni": 2.6, "Fe–Pt": 2.6}, "neighbours": {"Fe1": "4 Ni at 2.60 Å, 4 Fe at 2.63 Å and 4 Pt at 2.63 Å [cuboctahedron]", "Fe2": "4 Pt at 2.60 Å, 4 Fe at 2.63 Å and 4 Ni at 2.63 Å [cuboctahedron]", "Ni": "8 Fe (4 at 2.60 and 4 at 2.63 Å) and 4 Pt at 2.63 Å [cuboctahedron]", "Pt": "8 Fe (4 at 2.60 and 4 at 2.63 Å) and 4 Ni at 2.63 Å [cuboctahedron]"}, "shortest_distances_of_other_pairs_Å": {"Ni–Ni": 3.68, "Pt–Pt": 3.68}, "lowest_mixture_of_other_formulas": [{"formula": "Fe3Ni3Pt2", "space_group": "Pmmm", "share_of_atoms": 0.667, "formation_energy_eV_per_atom": -0.244, "structure_is_from": "the Materials Project"}, {"formula": "Fe3Pt", "space_group": "Pm-3n", "share_of_atoms": 0.333, "formation_energy_eV_per_atom": -0.207, "structure_is_from": "Alexandria"}], "energy_above_that_mixture_meV_per_atom": 34}, "structure": {"cell": {"a": 3.677, "c": 7.495}, "sites": [["Fe", "2a", 0, 0, 0], ["Fe", "2c", 0, 0.5, 0.25], ["Ni", "2b", 0, 0, 0.5], ["Pt", "2d", 0, 0.5, 0.75]], "relaxed_in": "r²SCAN", "before_relaxation": {"source": "a calculated one from the Alexandria database", "space_group": "I-4m2", "cell": {"a": 3.715, "c": 7.415}, "sites": [["Fe", "2a", 0, 0, 0], ["Fe", "2c", 0, 0.5, 0.25], ["Ni", "2b", 0, 0, 0.5], ["Pt", "2d", 0, 0.5, 0.75]]}}, "notes_on_the_results": {"notes": ["The crystal lies 48 meV per atom above another structure of this formula, one from Alexandria in space group P4/mmm. That structure has a formation energy of −0.246 eV per atom and 12.6 Å³ per atom, and is listed with 4 atoms in its primitive cell. On its own mesh of k-points, that structure's gap is zero in r²SCAN.", "The Fe₃Pt in the mixture lies 52 meV per atom below a measured form, which is in space group Pm-3m (COD 1523353)."]}, "run_times": {"relaxation_and_ground_state": ["The learned potential PET-OMat, first guess at the structure, which DFT may not use (4 atoms): 10 s on 4 vCPUs (Intel Xeon).", "r²SCAN single point, 9 runs: from 9 s (4 atoms, 200 k-points, spin-polarised) to 48 s (16 atoms, 216 k-points, spin-polarised, light settings) on 4 vCPUs (Intel Xeon), summing to 2.8 min.", "r²SCAN single point, 7 runs (spin-polarised): from 5 s (8 atoms, 512 k-points, light settings) to 26 s (16 atoms, 243 k-points, light settings) on 16 vCPUs, summing to 2.0 min.", "r²SCAN relaxation, 2 runs (4 atoms, 800 k-points, spin-polarised, 6 steps): 29 to 31 s each on 4 vCPUs (Intel Xeon).", "r²SCAN relaxation, 2 runs (spin-polarised): 41 s (8 atoms, 400 k-points, 6 steps) and 48 s (4 atoms, 3,888 k-points, 7 steps) on 16 vCPUs (Intel Xeon).", "r²SCAN single point with band energies (4 atoms, 3,888 k-points, bands at 336 k-points, spin-polarised): 22 s on 16 vCPUs (Intel Xeon).", "r²SCAN single point with density of states (4 atoms, 3,456 k-points, spin-polarised): 20 s on 16 vCPUs (Intel Xeon).", "r²SCAN+SOC single point with density of states (4 atoms, 3,456 k-points): 45 s on 16 vCPUs (Intel Xeon).", "Together these used 95 vCPU-minutes."]}}